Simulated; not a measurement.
{"formula": "C22H24CdCl2N8O2S2", "space_group": "P-1", "property": "orbital make-up of the electronic states", "method": {"name": "r²SCAN+rVV10, with Löwdin's projections of the states", "program": "our DFT code", "known_error": "In our tests on 61 crystals, our DFT code and VASP agreed within 0.05 eV on a centre and 1 point on a share nine times in ten, but another choice of orbitals often changes a share by 10 to 60% of itself, and typically moves a centre by 0.1 eV, or by 0.3 for an early metal's d and 0.7 for a metal's p."}, "notes": ["Our DFT code projects the states on free atoms' orbitals, made orthogonal by Löwdin's method, and our own script averages over energy, so counts and shares are approximate.", "A shell's centre is the mean energy of the middle 80% of its filled states, over all its element's atoms, and its marks are the means around their 10% and 90% points. Its count includes its share of the bonds, so a formally empty shell has one too.", "In our tests against measurement (in arXiv:1505.05245 and arXiv:2007.11150), r²SCAN put the d states of Zn and Cd 1.6 to 3.2 eV too high.", "Energies are from the valence-band top, and states are counted down to −12 eV, or −17 for Cd 4d. A shell may have gaps between its marks, so its centre is a mean and needn't be a level. Weight in a distant band can pull a mark far out, and the centre too.", "The shares of the highest filled and the lowest empty state are means over any states that are degenerate with them. Those within 0.3 eV can differ, since a flatter band nearby can outweigh that state.", "The rest of the states lies in shells that aren't named, such as most elements' outer s, or in no orbital, as between the atoms. Most metals' empty p shells aren't projected on, so their neighbours' counts and shares take in part of that weight.", "The remaining notes are on the crystal's structure and ground state.", "In a crystal of molecules, the gap in r²SCAN+rVV10 was typically 35 to 45% narrower than by G₀W₀ in our tests."], "caution": "Some of these results are doubtful; see the notes after them.", "values": {"filled_shells": {"Cd 4d": {"electrons_per_atom": 10.0, "centre_eV": -6.46, "lower_mark_eV": -7.1, "upper_mark_eV": -5.0}, "C 2p": {"electrons_per_atom": 2.8, "centre_eV": -4.84, "lower_mark_eV": -9.2, "upper_mark_eV": -1.1}, "O 2p": {"electrons_per_atom": 4.8, "centre_eV": -4.35, "lower_mark_eV": -8.6, "upper_mark_eV": -1.0}, "N 2p": {"electrons_per_atom": 3.3, "centre_eV": -4.75, "lower_mark_eV": -10.5, "upper_mark_eV": -1.0}, "H 1s": {"electrons_per_atom": 0.7, "centre_eV": -5.54, "lower_mark_eV": -10.6, "upper_mark_eV": -2.6}, "S 3p": {"electrons_per_atom": 3.7, "centre_eV": -3.81, "lower_mark_eV": -8.0, "upper_mark_eV": -1.0}, "Cl 3p": {"electrons_per_atom": 5.7, "centre_eV": -1.1, "lower_mark_eV": -2.5, "upper_mark_eV": -0.7}}, "shares_within_0.3_eV_of_the_valence_band_top_percent": {"C 2p": 55, "N 2p": 29, "S 3p": 13, "Cl 3p": 2, "the rest": 1}, "shares_within_0.3_eV_of_the_conduction_band_bottom_percent": {"C 2p": 67, "N 2p": 21, "S 3p": 6, "H 1s": 3, "the rest": 4}, "shares_of_the_highest_filled_state_percent": {"C 2p": 54, "N 2p": 36, "S 3p": 7, "Cl 3p": 1, "O 2p": 1, "the rest": 1}, "shares_of_the_lowest_empty_state_percent": {"C 2p": 64, "N 2p": 18, "S 3p": 9, "H 1s": 3, "the rest": 5}}, "structure": {"cell": {"a": 6.568, "b": 8.449, "c": 11.96, "alpha": 95.01, "beta": 103.93, "gamma": 104.35}, "sites": [["Cd", "1a", 0, 0, 0], ["C", "2i", 0.0199, 0.5717, 0.3101], ["C", "2i", 0.0404, 0.6007, 0.668], ["C", "2i", 0.0809, 0.8229, 0.2276], ["C", "2i", 0.2085, 1.0056, 0.3867], ["C", "2i", 0.2819, 0.9896, 0.5988], ["C", "2i", 0.2854, 0.0834, 0.508], ["C", "2i", 0.3554, 0.0668, 0.7141], ["C", "2i", 0.3646, 0.2559, 0.5348], ["C", "2i", 0.3777, 0.3505, 0.1046], ["C", "2i", 0.433, 0.2384, 0.7402], ["C", "2i", 0.437, 0.3322, 0.6501], ["O", "2i", 0.3145, 0.2149, 0.0113], ["N", "2i", 0.099, 0.697, 0.3938], ["N", "2i", 0.1171, 0.9698, 0.1953], ["N", "2i", 0.1341, 0.8386, 0.3459], ["N", "2i", 0.1974, 0.084, 0.2953], ["H", "2i", -0.0069, 0.3984, 0.4256], ["H", "2i", 0.0483, 0.3245, 0.2947], ["H", "2i", 0.2137, 0.6595, 0.7097], ["H", "2i", 0.2223, 0.8565, 0.5782], ["H", "2i", 0.2487, 0.4125, 0.0914], ["H", "2i", 0.3515, -0.0068, 0.784], ["H", "2i", 0.3697, 0.3283, 0.4646], ["H", "2i", 0.4445, 0.1771, 1.0122], ["H", "2i", 0.3951, 0.306, 0.1887], ["H", "2i", 0.5309, 0.4368, 0.1029], ["H", "2i", 0.4915, 0.2973, 0.8305], ["H", "2i", 0.5013, 0.5341, 0.33], ["S", "2i", 0.0142, 0.3823, 0.8331], ["Cl", "2i", 0.2074, 0.7905, 0.9556]], "relaxed_in": "r²SCAN+rVV10", "starting_structure": "a measured one from the Crystallography Open Database"}, "ground_state": {"method": "r²SCAN+rVV10", "program": "our DFT code", "energy_above_hull_meV_per_atom": 272, "magnetic_order": "none"}, "notes_on_the_results": {"notes": ["What a shell has below the lowest energy that is counted, as in the 2s bands of N, O and F, is left out, so its count can be short. That limit may run through a band here, so the marks and centres of N 2p and H 1s may depend on it.", "The remaining notes are on the crystal's structure and ground state.", "Its volume ends 6% smaller than in the measured structure from which it began. The calculation leaves out thermal and zero-point expansion."]}, "run_times": {"this_property": ["Our DFT code, r²SCAN+rVV10 single point with density of states (61 atoms, 36 k-points, 315-point k-mesh for the density of states): 2.2 min on 16 vCPUs (Intel Xeon)."]}}